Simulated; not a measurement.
{"formula": "DyFeC2", "space_group": "Amm2", "property": "dilute substitutional solute", "of": {"solute": "Sc"}, "method": {"name": "r²SCAN supercell, relaxed in a fixed cell and corrected for its strain", "program": "our DFT code", "known_error": "In pure non-magnetic metals, plain r²SCAN missed 22 measured heats of solution by 0.13 eV on average and up to 0.5, 32 changes of volume by 0.6 Å³ and up to 3.8, with transition metals' the worst, and 18 bindings with a vacancy by 0.07 eV and up to 0.2, and all three heats at saturation were 0.3 to 0.7 eV too high; no compound was checked; no magnet was checked in this functional."}, "notes": ["One atom of Sc took the place of one of Dy or Fe or C in an antiferromagnetic supercell of 72 atoms that repeats every 9.9 Å, and the atoms were relaxed in the fixed cell. Each of four unlike sites was calculated.", "The remaining notes are on the crystal's structure and ground state.", "Dy is calculated as trivalent, with its 4f electrons held in the core, so their moment and levels are left out. Its PAW file is pslibrary's, regenerated with an added f projector that was set by agreement with VASP.", "r²SCAN puts the magnetic metals Cr, Fe and Co too low in energy beside many of their compounds, so one that has been made can seem unstable, most of all where that element is among its competing phases.", "r²SCAN can give a metal moments that are too large, or that the real one lacks, and can choose the wrong order."], "caution": "Some of these results are doubtful; see the notes after them.", "values": {"replaces": "Dy", "heat_of_solution_from_its_element_eV": -0.79, "chemical_potential_of_the_replaced_atom_for_that_heat_from_its_element_eV": -1.29, "heat_of_solution_at_saturation_eV": 0.54, "change_of_volume_Å3_per_solute_atom": -3.9}, "structure": {"cell": {"a": 3.71, "b": 4.517, "c": 5.89}, "sites": [["Dy", "2a", 0, 0, 0], ["Fe", "2b", 0.5, 0, 0.406], ["C", "4e", 0.5, 0.1562, 0.7165]], "relaxed_in": "r²SCAN", "starting_structure": "a calculated one from the Materials Project"}, "ground_state": {"method": "r²SCAN", "program": "our DFT code", "energy_above_hull_meV_per_atom": 20, "magnetic_order_without_4f_moments": "antiferromagnetic"}, "notes_on_the_results": {"notes": ["Those differ slightly, which adds to the error of any difference between the runs, and can by itself fail a check.", "Its heat of solution on Dy is −0.79 eV, counted from hcp Sc (space group P6_3/mmc, ferromagnetic in r²SCAN, unlike the real metal; the moments lower that metal by about 40 meV per Sc atom), so dissolving it gives off heat. That is for the growth of the host that favours the solute most, with a chemical potential, counted from the element at 0 K, of −1.29 eV for Dy, in equilibrium with elemental C, elemental Fe and solid Dy₂FeC₄ from the Materials Project. The heat would be 0.96 eV on Fe, 3.68 eV on C and 4.67 eV on C, in the growth that favours each. At saturation the heat on Dy is 0.54 eV, with chemical potentials, counted from the elements at 0 K, of −1.33 eV for Sc and −1.29 eV for Dy, in equilibrium with elemental C, elemental Fe, solid Dy₂FeC₄ from the Materials Project and solid Sc₃FeC₄ from the Materials Project. The higher the heat at saturation, the less dissolves.", "With the Sc on Dy, relaxing moves the nearest atoms: 8 C by 0.04 Å inwards on average; 6 Fe by 0.04 Å inwards. The Sc ends 0.05 Å off the site, and as nearest neighbours has 8 C at 2.49 to 2.78 Å and 6 Fe at 2.92 to 3.03 Å. By the cell's stress and the host's bulk modulus, each atom of Sc would shrink the crystal by 3.9 Å³, or 32% of a mean atom's volume. The Sc has next to no moment.", "On Fe the Sc would change the volume by +10.0 Å³, has next to no moment, and has 4 C at 2.09 to 2.18 Å. On C it would change the volume by +10.0 Å³, ends 1.64 Å off the site, has a moment of 0.13 μB, and has 3 C at 2.16 to 2.40 Å, 1 Fe at 2.38 Å and 1 Dy at 2.54 Å. On C it would change the volume by +9.3 Å³, ends 1.13 Å off the site, has next to no moment, and has 1 Fe at 2.00 Å and 1 C at 2.39 Å.", "No site between the atoms was calculated. Each cell was relaxed again after the Sc had been pushed 0.3 Å off its place, so that no symmetry could hold it. That lowered the cell's energy by 0.05 eV for the lone Sc on Fe, and the results above are for that form. A lower form may still have been missed. Zero-point motion and the entropy of vibrations are left out. The 4f electrons of Dy are held in the core, so their moments are left out, and their number can't change.", "Only the neutral solute was calculated. The host's bands only touch or overlap slightly, so the real crystal may have a gap, and a charged solute may then cost less.", "The remaining notes are on the crystal's structure and ground state.", "In its magnetic order, a distortion strains the crystal by up to 1.0% and shifts atoms by up to 0.02 Å, which is averaged out in the structure that is given."]}, "run_times": {"this_property": ["Choice of a supercell: 2 s on 16 vCPUs (Intel Xeon).", "Our DFT code, r²SCAN single point, 13 runs (spin-polarised): from 64 s (8 atoms, 1,620 k-points) to 3.7 min (72 atoms, 3×3×3 k-mesh) on 16 vCPUs, summing to 32 min.", "Our DFT code, r²SCAN single point, 5 runs (72 atoms, 180 k-points, spin-polarised): 8.4 to 18 min each on 32 vCPUs (Intel Xeon), summing to 67 min.", "Our DFT code, r²SCAN relaxation in a fixed cell, 11 runs (72 atoms, 3×3×3 k-mesh, spin-polarised): from 1.9 min (5 steps) to 6.1 min (7 steps) on 16 vCPUs, summing to 50 min.", "Our DFT code, r²SCAN relaxation in a fixed cell, 2 runs (72 atoms, 3×3×3 k-mesh, spin-polarised): 3.2 h (20 steps) and 3.3 h (21 steps) on 16 vCPUs (Intel Xeon).", "Together these used 162 vCPU-hours.", "Its runs, timed or not, include those on the perfect crystal, but not any shared ones behind its elements' energies and its competing phases."]}}